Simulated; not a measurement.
{"material": "amorphous Ge₄₈Te₂₉Se₂₃", "nominal_atomic_percent": {"Ge": 48.0, "Se": 23.0, "Te": 29.0}, "how_its_cells_were_made": "A learned potential (a NEP) cooled 6 melts of about 100 atoms (starting temperature 1200 K) at 0.7 K/ps, under 0.3 GPa, and another, PET-MAD, annealed them. VASP, in r²SCAN+rVV10 without spin, then relaxed each glass's atoms and volume at 0 K. The melts were cooled under a load, which was chosen to bring six trial glasses near their measured densities. So fast a quench leaves more disorder than a real glass has, and the composition may really crystallise or unmix.", "cell": "Number 4 of 6. One cell's values scatter about the glass's.", "atoms_in_the_cell": {"Ge": 48, "Se": 23, "Te": 29}, "structure": {"method": "A learned potential's quench, last relaxed in r²SCAN+rVV10 by our DFT code.", "cubic_cell_side_angstrom": 14.187, "positions_angstrom": {"Ge": [[13.47, 11.39, 9.35], [5.57, 2.31, 3.81], [2.47, 7.96, 14.06], [11.52, 4.38, 8.89], [0.43, 1.36, 4.66], [8.44, 1.06, 0.58], [4.35, 8.07, 5.27], [9.72, 6.51, 11.49], [1.62, 3.69, 8.94], [5.75, 7.85, 9.68], [8.05, 7.27, 0.24], [6.48, 11.07, 6.38], [13.37, 12.43, 2.23], [8.01, 2.76, 6.89], [1.12, 10.03, 6.54], [10.63, 0.63, 1.83], [5.81, 10.58, 2.84], [12.6, 7.45, 12.72], [8.78, 12.1, 6.74], [9.89, 14.1, 4.15], [0.58, 10.82, 12.94], [8.63, 10.77, 0.69], [5.96, 12.2, 13.08], [12.98, 14.06, 5.91], [4.09, 5.63, 5.7], [2.9, 12.09, 1.18], [10.97, 0.02, 10.59], [3.44, 3.28, 12.68], [1.39, 7.49, 2.77], [12.89, 3.85, 11.02], [3.37, 5.18, 8.04], [7.06, 4.74, 8.36], [9.64, 10.39, 9.72], [10.19, 5.24, 13.8], [5.79, 5.91, 0.11], [6.72, 0.28, 5.16], [0.1, 6.33, 6.29], [9.76, 5.0, 2.7], [7.9, 2.56, 11.05], [12.51, 5.4, 4.77], [3.32, 9.13, 7.22], [3.9, 0.73, 13.2], [12.73, 2.96, 4.15], [0.2, 1.13, 0.47], [10.3, 8.39, 3.16], [0.56, 0.52, 9.16], [3.07, 13.46, 7.11], [4.37, 3.51, 1.85]], "Se": [[7.87, 5.06, 10.73], [6.61, 9.38, 0.54], [4.43, 5.89, 2.11], [6.04, 4.41, 5.11], [12.03, 2.63, 1.91], [3.32, 9.0, 3.37], [1.78, 13.61, 13.57], [0.93, 14.15, 2.7], [2.67, 1.67, 9.62], [5.74, 3.4, 13.98], [6.86, 6.99, 7.61], [8.19, 6.94, 2.68], [4.99, 4.14, 9.41], [11.93, 13.22, 0.53], [0.4, 10.57, 1.43], [12.67, 4.9, 13.25], [6.54, 9.06, 4.9], [0.92, 4.79, 10.94], [0.71, 8.3, 12.24], [1.09, 12.32, 5.98], [6.29, 1.03, 7.44], [11.2, 1.66, 5.53], [13.7, 9.37, 8.19]], "Te": [[13.67, 3.24, 7.53], [13.97, 8.69, 4.7], [2.73, 1.68, 5.72], [1.81, 5.18, 4.43], [8.69, 12.49, 12.91], [5.29, 13.82, 1.08], [9.84, 9.66, 7.25], [5.1, 13.86, 11.14], [10.03, 5.45, 5.47], [3.31, 10.45, 13.13], [8.26, 8.74, 11.28], [12.34, 6.6, 2.41], [4.73, 12.56, 4.99], [2.68, 7.47, 9.12], [10.65, 9.22, 0.55], [11.78, 11.01, 11.3], [9.79, 2.64, 12.97], [8.03, 2.74, 2.76], [13.35, 1.21, 11.46], [11.86, 12.12, 4.4], [8.38, 11.62, 3.16], [11.83, 13.12, 8.14], [1.55, 12.31, 10.08], [11.83, 7.13, 10.08], [1.9, 3.39, 0.81], [4.07, 6.51, 12.42], [9.75, 2.11, 9.08], [5.1, 10.48, 8.59], [8.16, 12.51, 9.42]]}}, "density": {"method": "The volume that VASP's r²SCAN+rVV10 gave after the learned potential's quench.", "known_error": "It was about 4% under the measured density in 32 chalcogenide glasses and films.", "g_per_cm3": 5.24}, "thermal_conductivity": {"method": "Calculated by the harmonic theory of Allen and Feldman, in r²SCAN+rVV10 without spin, by our plane-wave PAW DFT code. That relaxed the cell's atoms again at its volume, to 0.003 eV/Å, and found its force constants by perturbation theory, at 300 eV and Γ. They were interpolated to 4×4×4 wavevectors, with the long-ranged forces of the Born charges. A mode's diffusivity sums its couplings to the others by the heat flux, and we gave that sum's delta function a Gaussian's standard deviation of 0.36 meV, which is four spacings of the lower half of the modes. The modes have Bose–Einstein statistics, and the structure is frozen at every temperature. Anharmonicity, the long free paths of sound waves, any electrons' heat and a film's interfaces are left out.", "known_error": "It usually reads low, and it failed its check on changes. For about 35 chalcogenide glasses and films at room temperature, it gave a median of about 0.75 of the measured value, and 0.6 to 1.15 for eight in ten. Most bulk selenides read about 0.7, as did Ge₂Sb₂Te₅, the best-measured film, while one laboratory's films and two Te-rich glasses mostly read high. It followed the changes among bulk Ge–Ga–Se glasses, but among like tellurides it did worse than assuming none. Other temperatures are unchecked, and many such glasses soften or crystallise below 600 K.", "at_300_k_w_per_m_k": 0.171, "along_x_y_and_z_at_300_k_w_per_m_k": [0.185, 0.19, 0.137], "by_temperature_w_per_m_k": {"100 K": 0.155, "150 K": 0.164, "200 K": 0.168, "250 K": 0.17, "300 K": 0.171, "400 K": 0.172, "500 K": 0.172, "600 K": 0.172}}, "dielectric_response": {"method": "Perturbation theory in r²SCAN+rVV10 by our DFT code, on one shifted k-point, with the ions' part from the harmonic modes at Γ. One soft mode can dominate that part in a cell.", "known_error": "These weren't checked against measurements, and defect levels in a quenched cell's gap can inflate them. In 99 chalcogenide cells the electronic constant was a median 6% above that of a method in VASP, and the static one 9%. In this cell, the program warned that the k-points may be too few for this response.", "electronic_dielectric_constant": 16.1, "static_dielectric_constant": 28.5, "mean_born_charges_e": {"Ge": 2.18, "Se": -2.12, "Te": -1.92}}, "run_times": ["r²SCAN+rVV10 relaxation, perturbation theory with a field and Allen–Feldman sums in our DFT code (100 atoms): 1,071 s on 16 vCPUs (AMD EPYC)."]}